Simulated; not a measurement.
{"formula": "Pd2BiAs", "space_group": "R-3m", "property": "plasma frequency and Fermi velocity", "method": {"name": "r²SCAN", "program": "The DFT code and BoltzTraP2 26.3.1", "known_error": "In our tests on 28 metals, its plasma frequencies missed the measured ones by 13% in the median and were mostly too high, most of all in the magnets Fe and FeSn, at 1.7 and 2.6 times the measured."}, "notes": ["BoltzTraP2 interpolated the bands from 264 irreducible k-points. The sums over the Fermi surface are at 300 K, without spin–orbit coupling. The plasma frequency is Drude's, unscreened. All electrons are taken to have one mean free path λ, which isn't calculated. Correlations that make electrons heavier are left out."], "values": {"plasma_frequency_eV": 5.62, "rms_fermi_velocity_1e5_m_per_s": 7.53, "resistivity_times_mean_free_path_1e-16_ohm_m2": 12.8, "lowest_plasma_frequency_eV": 5.24, "highest_plasma_frequency_eV": 5.8, "resistivity_times_mean_free_path_along_best_axis_1e-16_ohm_m2": 12.4, "resistivity_times_mean_free_path_along_worst_axis_1e-16_ohm_m2": 13.8}, "structure": {"cell": {"a": 4.18, "c": 15.753}, "sites": [["Pd", "6c", 0, 0, 0.2174], ["Bi", "3a", 0, 0, 0], ["As", "3b", 0, 0, 0.5]], "relaxed_in": "r²SCAN", "starting_structure": "a calculated one from the Alexandria database"}, "ground_state": {"method": "r²SCAN", "program": "dft", "energy_above_hull_meV_per_atom": 124, "magnetic_order": "none"}, "notes_on_the_results": {"notes": ["The plasma frequency is 5.80 eV in the ab plane and 5.24 along c, with a root mean square of 5.62. On their own k-mesh, these sums have 0.42 states per eV and atom at the Fermi level.", "The resistivity times λ is 12.4 × 10⁻¹⁶ Ω m² in the ab plane and 13.8 along c, with a harmonic mean of 12.8.", "The remaining notes are on the crystal's structure and ground state.", "Another structure of this formula, one from Alexandria in space group P2_1/c, lies 98 meV per atom below the crystal."]}, "run_times": {"this_property": ["r²SCAN single point with band energies, 3 runs (4 atoms, 675 k-points): from 13 s (bands at 133 k-points) to 21 s (bands at 320 k-points) on 4 vCPUs (Intel Xeon), summing to 53 s.", "BoltzTraP2, band interpolation and Boltzmann transport, 2 runs (4 atoms, 4 bands): 9 s (133 irreducible k-points) and 9 s (264 irreducible k-points) on 4 vCPUs (Intel Xeon).", "Together these used 4.7 vCPU-minutes."]}}